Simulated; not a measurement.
{"material": "amorphous SiO₂/largely crystalline HfO₂ with an oxide layer of 50% La and 50% Zr, at 3.6×10¹⁴ cations/cm²", "family": "thinner and thicker dipole layers between amorphous silica and largely crystalline hafnia", "design": {"dopant": "La", "codopant": "Zr", "share": 50, "cations": 4}, "added_cations_1e14_per_cm2": {"La": 1.81, "Zr": 1.81}, "method": "Learned potentials made this structure. NEP89 quenched the two films, and PET-MAD relaxed them, and then, with every mass set to 25 u, melted the middle of the stack at 5000 K, held it at 3200 K for 4.5 ps, cooled it to 1400 K in 9 ps and then to 100 K, and relaxed it. r²SCAN at 500 eV (PAW, Γ point, dipole correction) then relaxed it for up to 12 steps, towards 0.12 eV/Å. Atoms tagged 0 stayed where the potentials put them, and those tagged 2 moved as one body. The undoped stacks' and crystalline oxides' values were calculated beforehand in the DFT code, with the same PAW files. A threshold shift is the vacuum step of a blank, which is the same stack with a layer of HfO₂, less this stack's. The blank's layer has as many cations as this one. What HSE06 adds to the blank is taken from a blank with eight. No cell was tested for whether bonds still join the silica to the hafnia.", "check_against_measurements": "At this dose the method failed its check. With La, Al and Y, mean shifts from the blank were 0.165 V off, where predicting no shift gives 0.166, though the three came out in the measured order. From the stack with no layer, which wasn't the check's zero, they were 0.05 V off. The measured values were interpolated or scaled from other doses, and the other elements and quantities are unchecked at this one. Measured with La alone, in other stacks: −55 mV for each 10¹⁴/cm² (Suarez-Segovia et al., IEEE Electron Device Letters), and −0.35 V from a cap of unknown dose (Sato et al., VLSI Symposium 2008). No measured shift was compared for Zr.", "limits": "There is no silicon channel, gate metal or fixed charge, and the layer was put at the interface by hand. The potentials have no explicit long-range electrostatics. PET-MAD's energies favour large dipoles more than r²SCAN's do, so it probably exaggerates differences between layers. The slab's free faces can set its gap. The melt's height is fixed by an assumed volume for each oxide, which the added thickness mostly repeats.", "note": "This is one small glass. Its step scatters from glass to glass by 0.6 to 1.2 V, depending on the layer, so only the mean of many is a prediction. A state's shares are as the DFT code divides it among the atoms, and another division would give other shares.", "zero_of_the_shifts": "The blank only adds HfO₂ to HfO₂, which should shift nothing, yet its vacuum step lies 0.21 ± 0.05 V from that of the stack with no layer, for an unknown cause. So the zero of these shifts is unsure by about that much, and those from the blank were mostly more negative than the measured ones.", "threshold_shift_of_all_cells_V": {"mean": -0.257, "standard_error": 0.071, "cells": 127, "mean_from_the_stack_with_no_layer": -0.046}, "r2SCAN": {"vacuum_step_hafnia_less_silica_eV": -0.643, "slab_gap_eV": 4.31, "highest_filled_state_shares": {"Si": 0.0, "O": 0.94, "Hf": 0.05, "La": 0.0, "Zr": 0.01}, "lowest_empty_state_shares": {"Si": 0.0, "O": 0.4, "Hf": 0.56, "La": 0.01, "Zr": 0.04}, "threshold_shift_V": -0.519, "largest_force_left_eV_per_angstrom": 0.077, "dopants": {"La": {"effective_coordination_number": 4.63, "oxygen_bond_angstrom": 2.368, "share_of_its_oxygens_on_Si": 0.64, "share_of_its_oxygens_on_Hf": 0.45}, "Zr": {"effective_coordination_number": 5.23, "oxygen_bond_angstrom": 2.054, "share_of_its_oxygens_on_Si": 0.3, "share_of_its_oxygens_on_Hf": 0.7}}, "Si_O_Si_bridges": 41, "oxygens_on_one_Si": 14, "O_O_bonds": 0}, "structure_from_the_learned_potentials": {"cell_angstrom": [10.5, 10.5, 28.0], "elements": "Si Si O O Si O O Si O Si Si Si O O O O Si Si O O O O Si O O O O O Si O Si O O O O O Si O Si O Si O O O O O O O O O Si O Si Si Si Si O Si O O O O O Si Si O O O O O O Si O Hf O Hf O O O O O O O O O Hf O Hf Hf O O O O O O Hf Hf O Hf Hf O O O O O O Hf Hf O Hf Hf Hf O O Hf O Hf O O Hf O Hf O O Hf Hf O Hf O O O O O O Hf O O O O Hf O Hf O O O O O O O La Zr La Zr O O", "tags": "01100001000110100010110101011010010101101011100000010111000111101101010122212111112121121221121211112112222111212221222222221211222111221122111111111111111", "positions_angstrom": [[4.136, 7.156, 6.341], [6.788, 7.376, 12.98], [0.847, 2.576, 13.383], [8.192, 3.64, 8.659], [0.783, 10.255, 5.993], [3.46, 0.611, 9.025], [5.888, 6.121, 8.559], [4.13, 6.466, 11.666], [10.328, 5.417, 7.937], [1.398, 2.364, 6.486], [1.23, 7.497, 5.912], [5.178, 1.919, 14.517], [7.69, 7.302, 11.585], [1.045, 3.868, 6.062], [10.054, 2.819, 10.198], [9.166, 0.664, 8.858], [3.33, 0.616, 7.417], [4.938, 7.411, 8.956], [2.671, 7.025, 12.137], [4.761, 0.127, 6.878], [5.937, 1.913, 13.079], [5.37, 3.302, 15.377], [5.347, 4.935, 7.537], [2.982, 0.806, 11.721], [4.253, 4.158, 8.446], [5.36, 6.56, 12.704], [7.31, 9.97, 7.094], [1.323, 6.405, 9.905], [9.061, 6.753, 10.949], [4.71, 5.647, 6.221], [8.679, 3.659, 10.208], [0.608, 2.029, 7.867], [0.932, 1.259, 5.357], [1.033, 0.724, 10.062], [3.703, 7.352, 7.899], [2.655, 2.883, 10.056], [5.804, 9.42, 7.162], [5.208, 2.918, 10.653], [0.959, 4.18, 13.594], [8.168, 1.87, 6.712], [10.434, 1.571, 9.259], [9.794, 10.191, 6.589], [7.679, 2.954, 11.264], [6.489, 8.92, 13.274], [2.319, 9.236, 16.688], [0.265, 6.257, 5.468], [1.03, 7.616, 7.541], [5.348, 8.243, 6.094], [2.071, 10.156, 7.011], [5.714, 8.797, 8.666], [7.937, 3.423, 7.085], [7.74, 6.824, 14.173], [8.584, 0.428, 7.336], [2.548, 1.267, 10.259], [4.015, 3.75, 10.001], [1.287, 6.325, 11.543], [6.418, 3.913, 6.909], [10.377, 4.962, 6.375], [2.784, 7.264, 5.484], [4.546, 7.58, 10.512], [10.363, 7.07, 11.924], [8.941, 5.159, 10.729], [6.852, 5.547, 16.696], [0.256, 6.779, 8.706], [6.333, 2.084, 11.478], [3.588, 2.143, 14.236], [2.973, 2.084, 6.788], [9.459, 7.402, 9.483], [0.846, 8.879, 5.141], [1.338, 4.838, 12.134], [8.918, 4.305, 6.13], [8.403, 1.963, 15.851], [3.618, 0.324, 22.794], [10.237, 7.322, 21.331], [6.104, 2.073, 21.031], [8.86, 5.628, 18.707], [6.101, 5.572, 21.038], [4.71, 7.134, 19.001], [5.318, 0.488, 15.386], [7.524, 0.306, 18.911], [4.957, 7.619, 15.519], [1.986, 1.647, 16.043], [0.852, 9.071, 21.039], [7.171, 9.098, 16.954], [0.85, 5.573, 21.044], [3.986, 9.277, 15.513], [0.446, 10.393, 14.899], [2.324, 2.073, 22.423], [6.001, 0.347, 17.624], [8.866, 3.821, 22.8], [8.827, 2.078, 20.835], [10.055, 0.396, 19.114], [9.841, 9.226, 17.038], [3.58, 2.08, 20.839], [4.224, 5.076, 16.982], [10.237, 3.822, 21.328], [3.276, 1.966, 18.841], [4.711, 9.222, 17.514], [3.176, 3.416, 15.974], [8.786, 2.133, 18.772], [6.102, 9.072, 21.036], [4.782, 0.484, 19.263], [9.98, 3.791, 19.222], [3.578, 9.07, 20.842], [3.615, 3.822, 22.797], [8.824, 5.571, 20.843], [2.323, 5.571, 22.428], [0.756, 0.198, 17.006], [8.144, 0.749, 14.882], [8.689, 8.996, 18.679], [2.323, 9.071, 22.426], [1.872, 0.984, 13.992], [8.866, 0.325, 22.79], [8.864, 7.322, 22.801], [7.572, 9.071, 22.424], [9.93, 7.35, 19.27], [10.24, 0.323, 21.322], [6.425, 3.821, 22.849], [3.575, 5.571, 20.841], [7.574, 2.073, 22.42], [3.615, 7.321, 22.796], [4.99, 0.323, 21.325], [6.427, 0.324, 22.849], [1.175, 3.821, 22.855], [3.266, 5.455, 18.72], [7.572, 5.571, 22.426], [9.581, 5.774, 16.858], [5.95, 3.839, 17.426], [1.177, 0.323, 22.849], [1.174, 7.324, 22.859], [6.424, 7.323, 22.852], [7.212, 2.023, 17.054], [2.159, 0.304, 18.642], [2.189, 7.118, 18.601], [4.986, 3.822, 21.324], [8.826, 9.068, 20.841], [4.765, 3.878, 19.22], [2.372, 3.634, 18.027], [0.852, 2.074, 21.036], [4.987, 7.32, 21.325], [10.137, 4.97, 14.048], [3.078, 8.858, 18.677], [2.104, 4.462, 14.737], [9.695, 1.776, 16.865], [4.565, 2.09, 17.343], [6.334, 0.595, 10.928], [7.533, 3.906, 18.696], [7.513, 7.242, 18.68], [3.925, 5.085, 10.911], [4.806, 9.818, 11.869], [5.946, 7.336, 17.294], [8.778, 9.185, 14.966], [8.62, 5.296, 15.261], [3.201, 9.851, 13.806], [8.238, 3.38, 15.172]]}, "structure_after_r2SCAN": {"cell_angstrom": [10.5, 10.5, 28.0], "elements": "Si Si O O Si O O Si O Si Si Si O O O O Si Si O O O O Si O O O O O Si O Si O O O O O Si O Si O Si O O O O O O O O O Si O Si Si Si Si O Si O O O O O Si Si O O O O O O Si O Hf O Hf O O O O O O O O O Hf O Hf Hf O O O O O O Hf Hf O Hf Hf O O O O O O Hf Hf O Hf Hf Hf O O Hf O Hf O O Hf O Hf O O Hf Hf O Hf O O O O O O Hf O O O O Hf O Hf O O O O O O O La Zr La Zr O O", "tags": "01100001000110100010110101011010010101101011100000010111000111101101010122212111112121121221121211112112222111212221222222221211222111221122111111111111111", "positions_angstrom": [[4.136, 7.156, 6.341], [6.771, 7.267, 12.901], [1.041, 2.393, 13.145], [8.192, 3.64, 8.659], [0.783, 10.255, 5.993], [3.46, 0.611, 9.025], [5.888, 6.121, 8.559], [4.138, 6.401, 11.648], [10.328, 5.417, 7.937], [1.398, 2.364, 6.486], [1.23, 7.497, 5.912], [5.413, 1.686, 14.288], [7.704, 7.334, 11.503], [1.045, 3.868, 6.062], [10.085, 2.824, 10.183], [9.166, 0.664, 8.858], [3.33, 0.616, 7.417], [4.938, 7.411, 8.956], [2.688, 6.949, 12.151], [4.761, 0.127, 6.878], [6.079, 1.573, 12.805], [5.681, 3.086, 15.065], [5.347, 4.935, 7.537], [3.021, 0.746, 11.648], [4.253, 4.158, 8.446], [5.444, 6.323, 12.584], [7.31, 9.97, 7.094], [1.349, 6.432, 9.872], [9.092, 6.772, 10.924], [4.71, 5.647, 6.221], [8.731, 3.688, 10.182], [0.608, 2.029, 7.867], [0.932, 1.259, 5.357], [1.023, 0.689, 10.042], [3.703, 7.352, 7.899], [2.641, 2.86, 10.031], [5.804, 9.42, 7.162], [5.205, 2.903, 10.634], [1.12, 3.992, 13.373], [8.168, 1.87, 6.712], [10.434, 1.563, 9.255], [9.794, 10.191, 6.589], [7.706, 3.025, 11.232], [6.295, 8.772, 13.148], [2.673, 9.03, 16.366], [0.265, 6.257, 5.468], [1.03, 7.616, 7.541], [5.348, 8.243, 6.094], [2.071, 10.156, 7.011], [5.714, 8.797, 8.666], [7.937, 3.423, 7.085], [7.848, 6.735, 13.995], [8.584, 0.428, 7.336], [2.526, 1.255, 10.231], [4.004, 3.721, 9.982], [1.32, 6.269, 11.501], [6.418, 3.913, 6.909], [10.377, 4.962, 6.375], [2.784, 7.264, 5.484], [4.54, 7.55, 10.508], [10.402, 7.032, 11.912], [8.998, 5.184, 10.682], [7.065, 5.287, 16.356], [0.256, 6.779, 8.706], [6.432, 2.045, 11.259], [3.828, 1.952, 14.026], [2.973, 2.084, 6.788], [9.478, 7.439, 9.467], [0.846, 8.879, 5.141], [1.416, 4.733, 11.931], [8.918, 4.305, 6.13], [8.677, 1.703, 15.516], [3.974, 0.074, 22.46], [10.593, 7.072, 20.996], [6.46, 1.822, 20.696], [9.23, 5.358, 18.381], [6.457, 5.321, 20.703], [5.041, 6.899, 18.684], [5.581, 0.266, 15.132], [7.872, 0.053, 18.581], [5.212, 7.299, 15.235], [2.223, 1.46, 15.818], [1.208, 8.82, 20.704], [7.508, 8.841, 16.645], [1.206, 5.323, 20.709], [4.327, 9.012, 15.158], [0.736, 10.161, 14.624], [2.68, 1.823, 22.088], [6.332, 0.087, 17.303], [9.222, 3.571, 22.465], [9.183, 1.827, 20.5], [10.422, 0.182, 18.763], [10.19, 8.959, 16.749], [3.936, 1.829, 20.504], [4.482, 4.811, 16.671], [10.593, 3.572, 20.993], [3.592, 1.714, 18.525], [5.06, 8.962, 17.166], [3.415, 3.233, 15.708], [9.107, 1.88, 18.432], [6.458, 8.821, 20.701], [5.12, 0.234, 18.927], [10.318, 3.543, 18.879], [3.934, 8.82, 20.507], [3.971, 3.572, 22.462], [9.18, 5.321, 20.508], [2.679, 5.321, 22.093], [1.086, -0.037, 16.76], [8.411, 0.477, 14.558], [9.004, 8.708, 18.354], [2.679, 8.82, 22.091], [2.115, 0.806, 13.74], [9.222, 0.074, 22.455], [9.22, 7.072, 22.466], [7.928, 8.82, 22.089], [10.272, 7.09, 18.93], [10.596, 0.072, 20.988], [6.781, 3.571, 22.514], [3.931, 5.321, 20.506], [7.93, 1.823, 22.085], [3.971, 7.071, 22.461], [5.346, 0.072, 20.99], [6.783, 0.074, 22.514], [1.531, 3.57, 22.52], [3.568, 5.214, 18.419], [7.928, 5.32, 22.091], [9.788, 5.587, 16.486], [6.239, 3.578, 17.11], [1.533, 0.073, 22.514], [1.53, 7.074, 22.524], [6.78, 7.072, 22.517], [7.499, 1.761, 16.731], [2.502, 0.038, 18.362], [2.525, 6.89, 18.276], [5.342, 3.572, 20.989], [9.182, 8.818, 20.506], [5.103, 3.635, 18.893], [2.661, 3.403, 17.794], [1.208, 1.824, 20.701], [5.343, 7.07, 20.99], [10.294, 4.787, 13.806], [3.438, 8.611, 18.346], [2.292, 4.263, 14.487], [9.969, 1.51, 16.523], [4.847, 1.863, 17.016], [6.494, 0.658, 10.493], [7.876, 3.66, 18.323], [7.849, 6.96, 18.346], [3.888, 5.067, 10.842], [4.994, 9.873, 11.566], [6.266, 7.106, 16.98], [9.196, 8.939, 14.683], [8.737, 5.078, 14.962], [3.451, 9.681, 13.535], [8.491, 3.131, 14.862]]}, "run_times": ["melt and quench of 2 cells with the learned potential PET-MAD, 64 runs (155 atoms): 3,767 to 5,596 s each on 4 vCPUs (AMD EPYC, Intel Xeon).", "r²SCAN relaxation, 128 runs (155 atoms): 109 to 782 s each on 16 vCPUs (AMD EPYC, Intel Xeon).", "HSE06 single point, 3 runs (155 atoms): 532 to 714 s each on 16 vCPUs (AMD EPYC, Intel Xeon)."]}